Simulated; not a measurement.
{"formula": "Cs4Zr6BBr17", "space_group": "P-42_1m", "property": "refractive index and optical absorption", "method": {"name": "r²SCAN+rVV10 by independent particles, moved to HSE06's gap, without excitons, local fields, phonons or spin–orbit coupling", "program": "dft", "known_error": "In our tests on 54 crystals with direct gaps over 1.2 eV, it missed the refractive index measured below the gap by 3% on average, while Abbe numbers were about a quarter too high, and absorption near the edge was often only half the measured."}, "notes": ["The onsets share the error of HSE06's gap. In our tests on 150 semiconductors to which it gave 1 to 4 eV, HSE06 missed the measured gap by 0.3 eV on average, and was up to about 1 eV too narrow in ionic ones.", "The remaining notes are on the crystal's structure and ground state.", "The gap of a halide in r²SCAN+rVV10 is typically 25 to 35% too narrow, by our tests."], "values": {"refractive_index_at_long_wavelengths": 2.23, "electronic_permittivity": 4.97, "refractive_index_at_589_nm": 2.39, "refractive_index_at_589_nm_by_polarisation": {"across c": 2.39, "along c": 2.4}, "birefringence_at_long_wavelengths": 0.0, "birefringence_at_589_nm": 0.011, "abbe_number": null, "onset_of_direct_absorption_at_1_per_μm_eV": 1.69, "onset_above_band_gap_eV": 0.06, "onset_of_direct_absorption_at_10_per_μm_eV": 1.8, "direct_absorption_at_589_nm_per_μm": 0, "efficiency_of_an_ideal_solar_cell_0.5_μm_thick_by_direct_absorption_percent": 13.9}, "structure": {"cell": {"a": 12.545, "c": 11.512}, "sites": [["Cs", "8f", 0.024, 0.2231, 0.1611], ["Zr", "4e", 0.0936, 0.5936, 0.5191], ["Zr", "4e", 0.0937, 0.5937, 0.8059], ["Zr", "4e", 0.3687, 0.8687, 0.3406], ["B", "2c", 0, 0.5, 0.6626], ["Br", "2a", 0, 0, 0], ["Br", "2c", 0, 0.5, 0.3296], ["Br", "2c", 0, 0.5, 0.9955], ["Br", "4e", 0.2053, 0.7053, 0.3366], ["Br", "4e", 0.2075, 0.7075, 0.9779], ["Br", "4e", 0.2128, 0.7128, 0.6634], ["Br", "8f", 0.0408, 0.2403, 0.4989], ["Br", "8f", 0.045, 0.2431, 0.8242]], "relaxed_in": "r²SCAN+rVV10", "starting_structure": "a calculated one from the Materials Project"}, "ground_state": {"method": "r²SCAN+rVV10", "program": "dft", "energy_above_hull_meV_per_atom": 0, "magnetic_order": "none"}, "notes_on_the_results": {"notes": ["Every transition is moved up by 0.46 eV, which makes the least direct gap 1.69 eV, as in HSE06. The band gap in HSE06 is 1.63 eV, and without phonons nothing is absorbed between the two.", "The transition across r²SCAN+rVV10's least direct gap, at Z, is weak: its Kane energy 2|p|²/m is 0.12 eV, as a mean over polarisations (0.19 across c and 0.00 along c). That is summed over the 2 transitions within about 0.03 eV of the lowest. The first transition at that point whose mean Kane energy is 1 eV or more lies 1.05 eV higher.", "The polarisations' onsets lie close together: their spread, from where one reaches 1 per μm to where all do, is 0.03 eV.", "Up to 9 eV, the mean ε₂, smoothed by 0.1 eV, has 5 peaks, of which the lowest in energy and the most prominent are 1.5 at 1.8 eV, 12 at 2.9 eV, 4.7 at 6.2 eV and 5.0 at 8.0 eV.", "The mean index rises by 0.9975 from 656 to 486 nm, for an Abbe number of 1.4, which doesn't count, since the crystal absorbs at or near those wavelengths.", "Sunlight (AM1.5G) offers 24.7 mA/cm² above the band gap of 1.63 eV, of which a film 500 nm thick on a mirror, with no reflection at its front, absorbs 11.5 by direct transitions. With only the radiative loss of a perfect absorber with that gap, a film's efficiency would be 13.9%."]}, "run_times": {"this_property": ["HSE06 single point with band energies (56 atoms, 2 k-points, bands at 4 k-points): 77 s on 32 vCPUs (AMD EPYC).", "r²SCAN+rVV10 single point with independent-particle optics (56 atoms, 3×3×3 k-mesh, 600 bands, k·p interpolation between the k-points): 2.4 min on 16 vCPUs (AMD EPYC).", "r²SCAN+rVV10 single point with independent-particle optics (56 atoms, 3×3×3 k-mesh, 1 k-point for the optics, 149 empty bands): 90 s on 16 vCPUs (AMD EPYC).", "Together these used 1.7 vCPU-hours."]}}